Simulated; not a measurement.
{"formula": "YScCr2O6", "space_group": "R3", "property": "magnetocrystalline anisotropy and orbital moments", "method": {"name": "r²SCAN with spin–orbit coupling, in the projected form, by second variation, without the spins' canting", "program": "dft", "known_error": "On insulators with first-row d³ or high-spin d⁵ ions in our tests, it missed the measured anisotropy by up to 0.35 meV per magnetic atom. On eight of those in the DFT code, second variation missed by up to 0.13 meV, which was half of that crystal's measured value, and gave the wrong sign for one with a tiny anisotropy. r²SCAN has no unique form for spins that can tilt. On 60 random magnets with small cells, in the DFT code but with older PAW data and coarser k-meshes, the spin–orbit part in its multicollinear form, which we trust less, differed from the projected form's by a median of 21%, and had the other sign for 6."}, "notes": ["In the calculated order, spins are parallel out to 3.78 Å, and opposed in all of the Cr1–Cr2 pairs at 3.82 Å and in none of the Cr1–Cr1 pairs at 5.29 Å. An element's sites are numbered as they come in the structure. The real crystal's pattern can be another.", "The anisotropy is for 0 K, and includes the dipolar energy. We haven't tested the orbital moments against measurements.", "The remaining notes are on the crystal's structure and ground state.", "In our tests on oxides, the gap in r²SCAN with a U missed measured ones by 0.5 eV on average, and was about as often too wide as too narrow.", "r²SCAN+U can choose the wrong magnetic order, or give one to a crystal that really has none."], "caution": "Some of these results are doubtful; see the notes after them.", "values": {"anisotropy_constant_MJ_per_m3": -0.05, "anisotropy_energy_meV_per_magnetic_atom": -0.017, "easy_plane_at_right_angles_to": "c", "direction_is_clear_of_the_known_error": false, "orbital_moments_μB": {"spins along c": {"Cr1": -0.023, "Cr2": -0.023}, "spins along a": {"Cr1": -0.022, "Cr2": -0.022}}}, "structure": {"cell": {"a": 5.29, "c": 13.541}, "sites": [["Y", "3a", 0, 0, 0], ["Sc", "3a", 0, 0, 0.4866], ["Cr", "3a", 0, 0, 0.2746], ["Cr", "3a", 0, 0, 0.7774], ["O", "9b", 0.0134, 0.3824, 0.5343], ["O", "9b", 0.0201, 0.607, 0.0373]], "relaxed_in": "r²SCAN+U (U = 1 eV on Cr)", "starting_structure": "a calculated one from the Alexandria database"}, "ground_state": {"method": "r²SCAN+U", "program": "dft", "energy_above_hull_meV_per_atom": 63, "magnetic_order": "antiferromagnetic"}, "notes_on_the_results": {"notes": ["Spin–orbit coupling is added to the collinear state by second variation. In r²SCAN the spin moments within atomic spheres are Cr1 ±2.37, Cr2 ±2.37 μB. This calculation leaves out the U, so its moments and gap differ from the ground state's. Without spin–orbit coupling, and on a rough k-mesh, the gap is about 2.8 eV.", "The spins come out lying in the plane at right angles to c. Along c they cost 0.0172 meV per magnetic atom more, so K = −0.050 MJ/m³. K is less than semilocal functionals usually miss by in an insulator, so which direction is easier isn't settled.", "In meV per magnetic atom, the energy along a less that along c is made of +0.0094 from spin–orbit coupling in second variation and −0.0266 from the dipolar fields between the atoms (without a sample's shape). Half the change in each element's spin–orbit energy is Y +0.0010, Sc +0.0000, Cr +0.0085, O +0.0001. That splits what two elements cause together equally between them, and would add up to the first part if second order were exact.", "Orbital moments are means over a site's atoms, projected on orthogonalised (Löwdin) atomic orbitals, in second variation, and positive where parallel to the atom's spin.", "The dipolar part is summed over the spin density of the run without spin–orbit coupling. It leaves out each atom's field on itself, taking an atom to be all the points that lie nearest to it. With touching spheres as the atoms, it would be −0.0253 meV per magnetic atom, in place of −0.0266.", "In its projected form, r²SCAN sees the spin density only along the direction that is being tested, so a tilt of the spins away from that direction has no exchange field. Symmetry lets the spins cant when they lie along some of these directions. The projected form leaves out the energy of that canting, which can exceed the whole anisotropy, and reverse its sign. Second variation in the multicollinear form, which includes canting but can also give an ion a false anisotropy, above all one of spin ½, would make the whole energy along a less that along c −0.0202 meV per magnetic atom, in place of −0.0172.", "The finest k-mesh has 392 points, with a smearing of 0.05 eV. The directions are compared by their free energies at that smearing. The PAW data and the cutoff, of 594 eV, are the defaults of the DFT code."]}, "run_times": {"this_property": ["r²SCAN single point (20 atoms, 49 k-points, spin-polarised): 14 s on 4 vCPUs (Intel Xeon).", "NumPy and SciPy, dipolar sum over the spin density: 10 s on 4 vCPUs (Intel Xeon).", "r²SCAN single point with force-theorem magnetic anisotropy, continued from the converged state, 3 runs (20 atoms, 49 k-points, spin-polarised): from 41 s to 2.9 min (392-point k-mesh for the non-self-consistent bands) on 4 vCPUs (Intel Xeon), summing to 6.5 min.", "Together these used 27 vCPU-minutes."]}}